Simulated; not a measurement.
{"formula": "KYZnTe3", "space_group": "Cmcm", "property": "Bader charges", "method": {"name": "r²SCAN+rVV10, with Bader's analysis of the density", "program": "our DFT code", "known_error": "In our tests on over 100 crystals, our DFT code's and VASP's mean charges of an element differed by 0.01 e in the median, and by about 0.3 e at most, in perchlorates, where our DFT code's match a calculation with all the electrons."}, "notes": ["A Bader charge is not an oxidation state: in a salt it's usually smaller, and in an alloy it also counts how the atoms share the space.", "Our own script averages the atoms' charges, and gives any maximum of the density on a bond between two like atoms of a non-metal or metalloid to those atoms.", "The values leave out spin–orbit coupling.", "The remaining notes are on the crystal's structure and ground state.", "The gap in r²SCAN+rVV10 is typically 20 to 30% too narrow, by our tests.", "With spin–orbit coupling a gap in r²SCAN+rVV10 is usually too narrow, so it needn't be nearer the real one than the gap without."], "values": {"mean_charges_e": {"K": 0.82, "Y": 1.87, "Zn": 0.51, "Te": -1.07}, "mean_basin_volumes_Å3": {"K": 22.4, "Y": 16.2, "Zn": 16.3, "Te": 46.5}}, "structure": {"cell": {"a": 4.357, "b": 15.396, "c": 11.595}, "sites": [["K", "4c", 0, 0.2489, 0.25], ["Y", "4a", 0, 0, 0], ["Zn", "4c", 0, 0.5368, 0.25], ["Te", "4c", 0, 0.9297, 0.25], ["Te", "8f", 0, 0.3671, 0.5621]], "relaxed_in": "r²SCAN+rVV10", "starting_structure": "a calculated one from the Alexandria database"}, "ground_state": {"method": "r²SCAN+rVV10", "program": "our DFT code", "energy_above_hull_meV_per_atom": 15, "magnetic_order": "none"}, "run_times": {"this_property": ["Our DFT code, r²SCAN+rVV10 single point with Bader charges (12 atoms, 120 k-points): 47 s on 4 vCPUs (Intel Xeon)."]}}